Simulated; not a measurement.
{"material": "amorphous Al₅₉Hf₄₁ oxide", "nominal_atomic_percent": {"Al": 21.81, "Hf": 15.16, "O": 63.03}, "how_its_cells_were_made": "The learned potential PET-MAD-S 1.6 cooled 6 melts of about 100 atoms (starting temperature 3600 to 4500 K) at 80 to 99 K/ps, with its pressure corrected to DFT's, to 45% of their starting temperature, and then to 300 K in a few ps. VASP, in r²SCAN+rVV10 without spin, then relaxed each glass's atoms and volume at 0 K. Springs kept the hot anions from pairing. So fast a quench leaves more disorder than a real glass has, and the composition may really crystallise or unmix.", "cell": "Number 1 of 6. One cell's values scatter about the glass's.", "atoms_in_the_cell": {"Al": 22, "Hf": 15, "O": 63}, "structure": {"method": "A learned potential's quench, last relaxed in r²SCAN+rVV10 by our DFT code.", "cubic_cell_side_angstrom": 10.421, "positions_angstrom": {"Al": [[9.04, 3.28, 7.4], [8.71, 8.35, 10.09], [5.07, 0.09, 6.9], [4.43, 7.57, 5.08], [9.86, 3.31, 4.79], [9.16, 4.83, 9.75], [5.12, 7.37, 0.21], [7.43, 7.54, 2.09], [1.83, 7.81, 7.12], [0.12, 9.55, 8.49], [0.98, 1.18, 2.75], [6.57, 2.64, 5.31], [8.18, 8.47, 4.82], [4.86, 4.9, 5.46], [3.07, 2.46, 1.85], [7.87, 5.59, 4.98], [5.89, 9.97, 0.26], [3.42, 2.09, 4.97], [8.14, 4.72, 2.26], [2.81, 9.68, 4.71], [1.39, 3.66, 10.22], [1.71, 4.28, 6.41]], "Hf": [[1.06, 4.88, 2.88], [5.72, 10.07, 3.89], [0.38, 8.57, 2.3], [4.39, 2.21, 9.49], [1.69, 1.35, 7.65], [7.92, 0.52, 7.56], [6.49, 7.74, 7.53], [9.54, 1.4, 10.42], [4.71, 5.15, 2.15], [1.58, 6.66, 10.15], [9.65, 6.36, 7.27], [10.32, 10.32, 5.24], [6.4, 2.09, 1.81], [2.57, 9.82, 10.14], [3.99, 5.53, 8.36]], "O": [[3.4, 4.92, 6.52], [1.93, 9.55, 8.14], [8.43, 2.09, 8.59], [9.06, 7.94, 1.44], [10.11, 3.32, 9.93], [1.14, 3.99, 4.73], [6.08, 1.22, 10.19], [6.26, 1.42, 6.65], [3.81, 6.15, 0.52], [5.89, 6.78, 1.69], [1.31, 2.58, 1.49], [8.8, 10.07, 9.35], [5.01, 3.87, 8.73], [2.87, 8.17, 5.74], [7.08, 8.66, 3.48], [8.24, 2.15, 1.32], [1.43, 9.89, 3.54], [2.62, 2.6, 6.4], [3.91, 0.73, 8.12], [5.73, 0.09, 1.97], [0.38, 3.18, 7.17], [0.81, 0.62, 9.55], [1.0, 5.09, 0.88], [7.93, 6.19, 3.32], [2.74, 1.65, 3.39], [4.2, 0.48, 5.27], [5.6, 8.92, 5.87], [2.28, 4.89, 9.2], [0.14, 8.35, 9.82], [2.74, 7.28, 8.59], [6.57, 1.57, 3.84], [2.4, 2.51, 9.25], [8.45, 4.77, 8.12], [2.98, 4.24, 2.62], [4.6, 3.09, 1.11], [4.46, 9.0, 10.32], [1.0, 6.79, 3.01], [8.45, 2.55, 5.83], [6.97, 8.58, 0.38], [6.3, 9.7, 8.11], [10.34, 5.99, 9.15], [0.06, 8.32, 7.04], [3.29, 0.96, 0.7], [8.23, 9.94, 5.76], [1.14, 6.05, 6.74], [5.18, 6.51, 6.47], [9.75, 8.68, 4.14], [6.5, 4.06, 2.47], [4.58, 6.03, 4.06], [2.02, 8.4, 1.01], [9.52, 4.04, 3.13], [9.33, 4.96, 5.67], [7.89, 7.12, 5.93], [4.12, 8.85, 3.72], [10.1, 0.48, 7.23], [8.26, 5.32, 0.68], [6.64, 4.48, 5.46], [10.37, 0.21, 1.61], [8.24, 7.57, 8.5], [1.78, 0.22, 5.84], [4.78, 3.18, 4.87], [10.32, 1.6, 4.15], [5.54, 6.81, 9.01]]}}, "density": {"method": "The volume that VASP's r²SCAN+rVV10 gave after the learned potential's quench.", "known_error": "It was 4% from the measured density (root mean square) in 45 oxide glasses and dense films.", "g_per_cm3": 6.28}, "thermal_conductivity": {"method": "Calculated by the harmonic theory of Allen and Feldman, in r²SCAN+rVV10 without spin, by our plane-wave PAW DFT code. That relaxed the cell's atoms again at its volume, to 0.003 eV/Å, and found its force constants by perturbation theory, at 500 eV and Γ. They were interpolated to 4×4×4 wavevectors, with the long-ranged forces of the Born charges. A mode's diffusivity sums its couplings to the others by the heat flux, and we gave that sum's delta function a Gaussian's standard deviation of 1.4 meV, which is four spacings of the lower half of the modes. The modes have Bose–Einstein statistics, and the structure is frozen at every temperature. Anharmonicity, the long free paths of sound waves, any electrons' heat and a film's interfaces are left out.", "known_error": "It usually reads low, and it failed its check on films. For about 55 bulk oxide glasses at room temperature, it gave a median 0.8 of the measured value, and 0.65 to 1.1 for eight in ten. About a quarter of those were measured as diffusivities, which we multiplied by our own heat capacities. For 19 oxide and nitride films the median was 0.8 too, but that range was 0.5 to 1.6, and it predicted the changes between one laboratory's films no better than assuming none. In–Zn and In–Ga–Zn oxides read 0.45 to 0.75, and no oxide of Hf or Zr could be checked. Other temperatures are nearly unchecked, and the cold values can be much lower still, as Si₃N₄'s was at 100 K.", "cautions": ["Some of these results are doubtful; see the notes after them."], "at_300_k_w_per_m_k": 0.967, "along_x_y_and_z_at_300_k_w_per_m_k": [0.957, 1.05, 0.897], "by_temperature_w_per_m_k": {"100 K": 0.387, "150 K": 0.588, "200 K": 0.751, "250 K": 0.875, "300 K": 0.967, "400 K": 1.09, "500 K": 1.16, "600 K": 1.2}, "notes_on_the_results": {"cautions": ["In this cell, some interpolated modes away from Γ are imaginary, and are left out.", "In this cell, halving or doubling the Gaussian changes the value at 100 K by 12%."]}}, "dielectric_response": {"method": "Perturbation theory in r²SCAN+rVV10 by our DFT code, on a shifted 2×2×2 mesh, with the ions' part from the harmonic modes at Γ. One soft mode can dominate that part in a cell.", "known_error": "These weren't themselves checked against measurements. In 356 oxide cells both constants were a median 2% above those of a method in VASP, whose static constant erred by about 25% against measured oxides. That one was 1.6 to 1.8 times too high for five of nine films with much La or Zr, and only 0.4 to 0.6 of the four highest measured constants, those of Nb₂O₅, SrTa₂O₆, LaLuO₃ and a bismuth borate.", "electronic_dielectric_constant": 3.53, "static_dielectric_constant": 13.0, "mean_born_charges_e": {"Al": 2.92, "Hf": 4.69, "O": -2.14}}, "run_times": ["r²SCAN+rVV10 relaxation, perturbation theory with a field and Allen–Feldman sums in our DFT code (100 atoms): 513 s on 16 vCPUs (AMD EPYC)."]}